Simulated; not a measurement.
{"formula": "MgPtGa5", "space_group": "P4/mmm", "property": "Bader charges", "method": {"name": "r²SCAN, with Bader's analysis of the density", "program": "our DFT code", "known_error": "In our tests on over 100 crystals, our DFT code's and VASP's mean charges of an element differed by 0.01 e in the median, and by about 0.3 e at most, in perchlorates, where our DFT code's match a calculation with all the electrons."}, "notes": ["Sites are numbered by element in the order of the structure's list, and are given only where an element's atoms differ by 0.05 e or more.", "A Bader charge is not an oxidation state: in a salt it's usually smaller, and in an alloy it also counts how the atoms share the space.", "Our own script averages the atoms' charges, and gives any maximum of the density on a bond between two like atoms of a non-metal or metalloid to those atoms.", "Electrons between the atoms, as in an electride, count as an atom's unless the density has a maximum there.", "The values leave out spin–orbit coupling."], "structure": {"cell": {"a": 4.409, "c": 6.332}, "sites": [["Mg", "1a", 0, 0, 0], ["Pt", "1b", 0, 0, 0.5], ["Ga", "1c", 0.5, 0.5, 0], ["Ga", "4i", 0, 0.5, 0.2825]], "relaxed_in": "r²SCAN", "starting_structure": "a calculated one from the Alexandria database"}, "values": {"mean_charges_e": {"Mg": 1.63, "Pt": -1.4, "Ga": -0.05}, "charges_of_unlike_sites_e": {"Ga1": -0.43, "Ga2": 0.05}, "mean_basin_volumes_Å3": {"Mg": 5.9, "Pt": 23.6, "Ga": 18.7}}, "ground_state": {"method": "r²SCAN", "program": "our DFT code", "energy_above_hull_meV_per_atom": 107, "magnetic_order": "none"}, "run_times": {"this_property": ["Our DFT code, r²SCAN single point with Bader charges (7 atoms, 720 k-points): 15 s on 4 vCPUs (AMD EPYC)."]}}